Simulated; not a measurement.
{"material": "amorphous Ca₀.₇Si₀.₃O₁.₁₁N₀.₁₂ on InP", "family": "amorphous insulators on silicon, germanium and other cubic channels", "design": {"channel": "InP", "host": "Ca", "guest": "Si", "share": 0.3, "nitrogen": 0.1}, "what": "one cell of amorphous Ca₀.₇Si₀.₃O₁.₁₁N₀.₁₂", "formula": "Ca35N6O56Si15", "method": "Quenched from the melt with the learned potential PET-MAD, which also gave the vibrations, and relaxed with its cell in r²SCAN (our DFT code). The gap with vibrations is from one snapshot, so its difference from the gap at rest is noisy. A gap is at Γ. It passes over one filled level for every 20 anions, and up to as many empty ones that are spread over fewer than ten atoms. Our DFT code is version 0.2.0, and VASP is version 6.6.1, in our patched build r10. PET-MAD gives forces in two ways, as the gradient of its energy and by a quicker direct prediction, which needn't agree with it. This cell was quenched with the gradient, and the glasses in the method's own check against measurements with the direct forces. The optical permittivity is from r²SCAN in VASP.", "check_against_measurements": {"summary": "This method failed its check, against internal photoemission from one group on 12 channels and photoemission from seven groups on silicon. Between channels, a change in the insulator's conduction edge over the channel's valence edge was 0.68 eV off (root mean square), where 0.5 was allowed and predicting no change gives 0.70. A change of insulator was 0.69 eV off for electrons, against 0.64, and 0.87 for holes, against 0.92. Without silica, both were about twice as far off as predicting no change. Against internal photoemission, the conduction edges of insulators other than silica lay 0.5 eV too low on silicon, on average, and 0.5 eV too high on germanium. Barriers for holes were 0.7 eV too high on average, and Al₂O₃'s and HfO₂'s on silicon 0.9 to 2.3 eV too high. Nine of the alloy channels weren't compared, SiGe among them. The channel's gap, which the barrier for electrons subtracts, is unchecked, as are the density, the permittivity and the bonds.", "properties": {}}, "caveats": ["By our own rule, a cell is partly crystallised if its cations' strongest Bragg peak is over half a perfect crystal's. Glassy ones have 0.15 to 0.4 of it, and some lie between.", "The hybrid's gaps of these glasses can miss those of real films by about 2 eV either way. Silica's is 9.9 eV against a measured 8.9 (Afanas'ev and Stesmans, 2000)."], "quench_ps": 13.8, "partly_crystallised": false, "density_g_cm3": 2.793, "optical_permittivity_zz": 2.967, "gap_ev": {"r2scan": 3.189, "hse06": 4.073, "dielectric_dependent_pbe0": 5.508, "dielectric_dependent_pbe0_with_vibrations": 5.271}, "cations": {"Ca": {"anions_around": 5.429, "median_bond_angstrom": 2.354}, "Si": {"anions_around": 4.0, "median_bond_angstrom": 1.64}}, "largest_force_left_ev_angstrom": 0.059, "structure_from_learned_potential": {"lattice_angstrom": [[11.883, 0.0, 0.0], [0.0, 11.883, 0.0], [0.0, 0.0, 11.883]], "sites_fractional": [["N", 0.7559, 0.4582, 0.5499], ["O", 0.4099, 0.428, 0.9795], ["Si", 0.8139, 0.5496, 0.4598], ["Ca", 0.5571, 0.208, 0.1185], ["Ca", 0.2527, 0.6734, 0.6644], ["O", 0.6232, 0.6632, 0.1512], ["O", 0.1934, 0.041, 0.1616], ["Ca", 0.2188, 0.9094, 0.8048], ["Ca", 0.7961, 0.5312, 0.1554], ["O", 0.9852, 0.046, 0.0624], ["Ca", 0.9675, 0.7179, 0.596], ["O", 0.0373, 0.7836, 0.4395], ["Si", 0.6983, 0.393, 0.6617], ["Ca", 0.0967, 0.6225, 0.3509], ["Ca", 0.4173, 0.3185, 0.3444], ["Ca", 0.2106, 0.232, 0.2034], ["Si", 0.0041, 0.7923, 0.8576], ["O", 0.0578, 0.8231, 0.7364], ["Ca", 0.159, 0.904, 0.3694], ["O", 0.5617, 0.3677, 0.2306], ["O", 0.5793, 0.4546, 0.7], ["O", 0.9741, 0.6545, 0.8605], ["Ca", 0.4618, 0.3042, 0.6431], ["Ca", 0.4691, 0.8897, 0.8164], ["O", 0.3933, 0.4277, 0.4979], ["O", 0.7012, 0.0657, 0.0961], ["O", 0.026, 0.2927, 0.5466], ["Ca", 0.4396, 0.8557, 0.5145], ["O", 0.7869, 0.3898, 0.7668], ["O", 0.9492, 0.5366, 0.4639], ["O", 0.7963, 0.6918, 0.4772], ["O", 0.7938, 0.9056, 0.5456], ["O", 0.3767, 0.0406, 0.4687], ["O", 0.5869, 0.0083, 0.4423], ["Si", 0.6442, 0.9787, 0.0081], ["Ca", 0.591, 0.4549, 0.8904], ["Ca", 0.857, 0.1845, 0.1336], ["O", 0.2435, 0.748, 0.3017], ["O", 0.1469, 0.1193, 0.7874], ["O", 0.7376, 0.5134, 0.9817], ["O", 0.52, 0.2225, 0.4704], ["Ca", 0.9761, 0.1072, 0.8846], ["Si", 0.0582, 0.0478, 0.1786], ["Si", 0.281, 0.157, 0.7705], ["N", 0.332, 0.279, 0.8235], ["Si", 0.3642, 0.5583, 0.4742], ["Si", 0.4921, 0.1012, 0.4147], ["Ca", 0.3349, 0.0247, 0.0281], ["Si", 0.2647, 0.1255, 0.4941], ["O", 0.5544, 0.7015, 0.8631], ["Si", 0.0663, 0.4444, 0.1695], ["O", 0.1607, 0.0376, 0.5077], ["O", 0.0804, 0.5801, 0.1513], ["O", 0.1953, 0.5997, 0.8575], ["O", 0.6041, 0.7732, 0.5339], ["Ca", 0.9441, 0.4252, 0.6433], ["Ca", 0.036, 0.1248, 0.6229], ["O", 0.3333, 0.8424, 0.9508], ["Ca", 0.181, 0.3798, 0.4833], ["O", 0.6633, 0.2607, 0.6389], ["N", 0.7614, 0.7372, 0.7011], ["Ca", 0.882, 0.4037, 0.9367], ["O", 0.4171, 0.6455, 0.5624], ["O", 0.8722, 0.0963, 0.7175], ["O", 0.8908, 0.8595, 0.8912], ["O", 0.4091, 0.59, 0.3429], ["O", 0.6553, 0.9963, 0.8734], ["O", 0.8363, 0.7059, 0.0962], ["Si", 0.4223, 0.2885, 0.9408], ["O", 0.7921, 0.2109, 0.3716], ["Ca", 0.4944, 0.5094, 0.1357], ["Ca", 0.4914, 0.7647, 0.0279], ["Ca", 0.7546, 0.6908, 0.8975], ["Ca", 0.5858, 0.956, 0.2524], ["O", 0.3749, 0.6651, 0.1418], ["O", 0.0265, 0.1661, 0.2391], ["Ca", 0.5707, 0.6464, 0.684], ["Ca", 0.2143, 0.6994, 0.0312], ["O", 0.7488, 0.5301, 0.3406], ["Ca", 0.7344, 0.1133, 0.5248], ["O", 0.6878, 0.8454, 0.0331], ["Ca", 0.9416, 0.8601, 0.0811], ["O", 0.0136, 0.9375, 0.2484], ["O", 0.2952, 0.1745, 0.6278], ["O", 0.4807, 0.1204, 0.2798], ["Ca", 0.2203, 0.4104, 0.9218], ["Si", 0.0714, 0.5679, 0.8085], ["O", 0.1456, 0.3708, 0.0858], ["Ca", 0.7938, 0.9304, 0.749], ["O", 0.091, 0.8222, 0.9583], ["N", 0.2586, 0.2258, 0.398], ["Si", 0.3683, 0.709, 0.2716], ["O", 0.2289, 0.5717, 0.4848], ["O", 0.4611, 0.8028, 0.3093], ["Si", 0.722, 0.7628, 0.1455], ["O", 0.0722, 0.5799, 0.6731], ["Ca", 0.6714, 0.3486, 0.3898], ["O", 0.3689, 0.2176, 0.0529], ["O", 0.3471, 0.8359, 0.6822], ["O", 0.35, 0.0492, 0.8222], ["Ca", 0.6237, 0.692, 0.3544], ["Ca", 0.7161, 0.1958, 0.8295], ["Ca", 0.9608, 0.2953, 0.3663], ["O", 0.1075, 0.4156, 0.3004], ["O", 0.04, 0.4392, 0.8364], ["O", 0.5141, 0.9664, 0.0527], ["Si", 0.7351, 0.7822, 0.5721], ["O", 0.8564, 0.2247, 0.9547], ["N", 0.5608, 0.2645, 0.9266], ["N", 0.7316, 0.8321, 0.2643], ["O", 0.9337, 0.3987, 0.1565], ["Ca", 0.8815, 0.8679, 0.3753]]}, "structure_after_r2scan": {"lattice_angstrom": [[12.304, -0.293, 0.114], [-0.293, 11.684, 0.211], [0.114, 0.211, 11.607]], "sites_fractional": [["N", 0.8261, 0.4793, 0.5674], ["O", 0.4319, 0.405, 0.9618], ["Si", 0.8092, 0.5552, 0.4444], ["Ca", 0.5387, 0.2083, 0.1209], ["Ca", 0.1641, 0.7085, 0.5893], ["O", 0.6301, 0.6673, 0.1576], ["O", 0.1817, 0.0402, 0.1734], ["Ca", 0.2832, 0.8463, 0.8084], ["Ca", 0.8052, 0.5348, 0.1821], ["O", 0.9794, 0.0421, 0.0717], ["Ca", 0.9045, 0.6545, 0.6505], ["O", 0.0554, 0.7657, 0.4546], ["Si", 0.7235, 0.4101, 0.6479], ["Ca", 0.0915, 0.6148, 0.3369], ["Ca", 0.4153, 0.3712, 0.3584], ["Ca", 0.2032, 0.2344, 0.2125], ["Si", 0.0331, 0.7993, 0.8509], ["O", 0.1037, 0.821, 0.733], ["Ca", 0.1688, 0.8968, 0.3502], ["O", 0.5492, 0.3677, 0.2261], ["O", 0.6068, 0.4689, 0.6706], ["O", 0.9801, 0.6612, 0.8455], ["Ca", 0.4676, 0.3198, 0.6528], ["Ca", 0.4919, 0.0303, 0.8193], ["O", 0.3817, 0.4551, 0.5371], ["O", 0.6848, 0.0723, 0.1083], ["O", 0.0252, 0.2787, 0.5381], ["Ca", 0.4583, 0.8735, 0.54], ["O", 0.7816, 0.3939, 0.776], ["O", 0.91, 0.5613, 0.354], ["O", 0.7947, 0.6917, 0.4874], ["O", 0.7875, 0.9042, 0.5468], ["O", 0.3775, 0.0471, 0.4782], ["O", 0.584, 0.0309, 0.4698], ["Si", 0.6449, 0.988, 0.0083], ["Ca", 0.6055, 0.4401, 0.8693], ["Ca", 0.85, 0.1728, 0.1451], ["O", 0.25, 0.7419, 0.2735], ["O", 0.1173, 0.1513, 0.7819], ["O", 0.7255, 0.4876, 0.0109], ["O", 0.506, 0.2436, 0.4718], ["Ca", 0.9676, 0.0974, 0.8859], ["Si", 0.0497, 0.0435, 0.189], ["Si", 0.2497, 0.1605, 0.7662], ["N", 0.3161, 0.2798, 0.8116], ["Si", 0.3431, 0.5798, 0.4952], ["Si", 0.4903, 0.1155, 0.4237], ["Ca", 0.3162, 0.0075, 0.0372], ["Si", 0.2662, 0.1267, 0.4848], ["O", 0.5602, 0.6331, 0.9034], ["Si", 0.0644, 0.4391, 0.165], ["O", 0.1655, 0.0312, 0.4835], ["O", 0.0748, 0.5775, 0.1425], ["O", 0.1918, 0.6016, 0.8607], ["O", 0.6008, 0.7631, 0.5329], ["Ca", 0.957, 0.3704, 0.6796], ["Ca", 0.0426, 0.1034, 0.6114], ["O", 0.3301, 0.8282, 0.9837], ["Ca", 0.183, 0.3692, 0.4922], ["O", 0.6984, 0.2803, 0.6013], ["N", 0.742, 0.7359, 0.715], ["Ca", 0.8765, 0.3996, 0.9574], ["O", 0.3612, 0.6905, 0.5745], ["O", 0.8693, 0.1045, 0.7006], ["O", 0.9317, 0.8817, 0.8685], ["O", 0.4065, 0.603, 0.3659], ["O", 0.6803, 0.0149, 0.8742], ["O", 0.829, 0.7121, 0.0896], ["Si", 0.418, 0.2725, 0.9121], ["O", 0.7886, 0.2059, 0.3477], ["Ca", 0.5304, 0.5143, 0.0947], ["Ca", 0.4924, 0.7701, 0.0176], ["Ca", 0.7398, 0.67, 0.9171], ["Ca", 0.6074, 0.9642, 0.2772], ["O", 0.3928, 0.6427, 0.144], ["O", 0.0205, 0.1586, 0.2533], ["Ca", 0.537, 0.6824, 0.718], ["Ca", 0.2181, 0.6873, 0.0548], ["O", 0.7027, 0.52, 0.3698], ["Ca", 0.7554, 0.1101, 0.5233], ["O", 0.6836, 0.8544, 0.0353], ["Ca", 0.9587, 0.8477, 0.0778], ["O", 0.0128, 0.9206, 0.2544], ["O", 0.2683, 0.1723, 0.6209], ["O", 0.4941, 0.1134, 0.2852], ["Ca", 0.2322, 0.4139, 0.9199], ["Si", 0.0737, 0.5638, 0.8127], ["O", 0.1478, 0.3712, 0.0852], ["Ca", 0.7966, 0.9278, 0.7529], ["O", 0.1022, 0.809, 0.9666], ["N", 0.2745, 0.2378, 0.3914], ["Si", 0.3758, 0.7064, 0.265], ["O", 0.2137, 0.5645, 0.4722], ["O", 0.4651, 0.8094, 0.2926], ["Si", 0.7242, 0.7713, 0.15], ["O", 0.0611, 0.5591, 0.6728], ["Ca", 0.6606, 0.3269, 0.38], ["O", 0.3768, 0.1941, 0.0298], ["O", 0.457, 0.8632, 0.7302], ["O", 0.3017, 0.0437, 0.8224], ["Ca", 0.6058, 0.6846, 0.3554], ["Ca", 0.7297, 0.2003, 0.8111], ["Ca", 0.9519, 0.3017, 0.3635], ["O", 0.1023, 0.411, 0.2995], ["O", 0.036, 0.4355, 0.8574], ["O", 0.5125, 0.9783, 0.0153], ["Si", 0.7246, 0.7779, 0.5773], ["O", 0.8508, 0.217, 0.9532], ["N", 0.5386, 0.2377, 0.8496], ["N", 0.7408, 0.8344, 0.2726], ["O", 0.9351, 0.3908, 0.1539], ["Ca", 0.8932, 0.8398, 0.3877]]}, "run_times": ["r²SCAN and HSE06 on the channel's crystal in our DFT code (8 atoms): 28 s on 16 vCPUs (AMD EPYC).", "melt and quench of the insulator on the channel with PET-MAD, 10 runs (256 atoms): 764 to 1,571 s each on 16 vCPUs (AMD EPYC, Intel Xeon).", "r²SCAN relaxation of the stack in our DFT code, 10 runs (256 atoms): 234 to 544 s each on 16 vCPUs (AMD EPYC, Intel Xeon).", "melt, quench and vibrations of the glass with PET-MAD, on its energy's gradient, 6 runs (112 atoms): 4,088 to 4,231 s each on 4 vCPUs (AMD EPYC).", "r²SCAN relaxation of the glass in our DFT code, 6 runs (112 atoms): 203 to 753 s each on 16 vCPUs (AMD EPYC, Intel Xeon).", "levels of the glass in our DFT code, once with HSE06 and twice with dielectric-dependent PBE0, 6 runs (112 atoms): 311 to 1,165 s each on 16 vCPUs (AMD EPYC, Intel Xeon)."]}